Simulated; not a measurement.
{"formula": "Rb6PaO6", "space_group": "R-3", "property": "electric field gradients and quadrupole couplings", "method": {"name": "r²SCAN", "program": "dft", "known_error": "In our tests on 74 crystals, none a known magnet or with a U, 83 quadrupole couplings lay typically 10% from the measured ones, but small ones can be far off, and in four salts with nearly degenerate d orbitals Fe's Mössbauer splittings were mostly 1.6 to 3 times too large."}, "notes": ["The gradients are for atoms at rest. Vzz is the tensor's principal value of largest size. A coupling is the size of eQVzz/h, for the isotope's tabulated quadrupole moment Q (Stone, IAEA, INDC(NDS)-0833, 2021).", "Spin–orbit coupling is left out, which can move the gradients at and beside Pa. In our tests it moved some heavy elements' by next to nothing, and Bi's in Bi₂Se₃ by over half.", "The gradients are those of the magnetic state, whose order, uneven filling of the orbitals or slight distortion can give a site a gradient or an asymmetry that the structure's symmetry forbids. Where it makes a site's atoms differ, the largest is given. An NQR line leaves out the hyperfine field of that order, which would split it.", "The remaining notes are on the crystal's structure and ground state.", "Few compounds of Pa have been made, so a missing competing phase is likelier than usual.", "Without a U, r²SCAN can turn an insulating oxide or halide with moments into a metal.", "r²SCAN can give a metal moments that are too large, or that the real one lacks, and can choose the wrong order."], "caution": "Some of these results are doubtful; see the notes after them.", "values": {"sites": {"Rb": {"Vzz_1e21_V_per_m2": -10.5, "asymmetry": 0.79, "Vzz_axis": "at 57° to its shortest bond (to O)", "isotope": "87Rb", "quadrupole_coupling_size_MHz": 33.7, "highest_NQR_line_MHz": 18.5}, "Pa": {"Vzz_1e21_V_per_m2": null}, "O": {"Vzz_1e21_V_per_m2": 3.54, "asymmetry": 0.19, "isotope": "17O", "quadrupole_coupling_size_MHz": 2.19, "highest_NQR_line_MHz": 0.653}}}, "structure": {"cell": {"a": 10.595, "c": 8.873}, "sites": [["Rb", "18f", 0.0459, 0.2553, 0.6651], ["Pa", "3a", 0, 0, 0], ["O", "18f", 0.0357, 0.1842, 0.1403]], "relaxed_in": "r²SCAN", "starting_structure": "a guess, made by putting other elements into another crystal's structure, and relaxing or resizing it with learned potentials"}, "ground_state": {"method": "r²SCAN", "program": "dft", "energy_above_hull_meV_per_atom": 18, "magnetic_order": "ferromagnetic", "kind_of_order_is_decided_in_this_method": false}, "notes_on_the_results": {"notes": ["In 10²¹ V/m², Vzz comes out as −44.3 (asymmetry 0.00) at Pa. That isn't given as a value, since the f shell may be partly filled, and this calculation can't be relied on for which of its orbitals are filled.", "At O, a coarser mesh of k-points may change the gradient by up to a quarter, or by 0.04 × 10²¹ V/m² where it is small.", "The remaining notes are on the crystal's structure and ground state.", "The magnetic order is undecided, since a rougher run with opposed spins, which are slight within the atomic spheres, ended near or below parallel spins and wasn't followed up.", "The ground state's Fermi level lies about 0.1 eV below a gap of about 2.4 eV, with 1 hole between them for every 13 atoms.", "Spin–orbit coupling takes the ground state's density of states at the Fermi level from 0.76 to 0.48 per eV per atom. So large a change may come from a sharp peak, and is then unreliable."]}, "run_times": {"this_property": ["r²SCAN single point with electric field gradients, 2 runs (13 atoms, spin-polarised): 45 s (325 k-points) and 68 s (756 k-points) on 16 vCPUs (Intel Xeon)."]}}